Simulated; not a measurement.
{"formula": "Y6Ge2SiSe3", "space_group": "C2/m", "property": "Bader charges", "method": {"name": "r²SCAN+rVV10, with Bader's analysis of the density", "program": "our DFT code", "known_error": "In our tests on over 100 crystals, our DFT code's and VASP's mean charges of an element differed by 0.01 e in the median, and by about 0.3 e at most, in perchlorates, where our DFT code's match a calculation with all the electrons."}, "notes": ["A Bader charge is not an oxidation state: in a salt it's usually smaller, and in an alloy it also counts how the atoms share the space.", "Our own script averages the atoms' charges, and gives any maximum of the density on a bond between two like atoms of a non-metal or metalloid to those atoms.", "Electrons between the atoms, as in an electride, count as an atom's unless the density has a maximum there."], "values": {"mean_charges_e": {"Y": 1.75, "Ge": -2.03, "Si": -2.06, "Se": -1.47}, "mean_basin_volumes_Å3": {"Y": 16.0, "Ge": 34.0, "Si": 33.9, "Se": 32.9}}, "structure": {"cell": {"a": 18.01, "b": 4.105, "c": 8.272, "beta": 103.84}, "sites": [["Y", "4i", 0.1632, 0, 0.0903], ["Y", "4i", 0.1697, 0, 0.5757], ["Y", "4i", 0.4971, 0, 0.7583], ["Ge", "4i", 0.3334, 0, 0.6669], ["Si", "2a", 0, 0, 0], ["Se", "2c", 0, 0, 0.5], ["Se", "4i", 0.3332, 0, 0.1667]], "relaxed_in": "r²SCAN+rVV10", "starting_structure": "a calculated one from the Alexandria database"}, "ground_state": {"method": "r²SCAN+rVV10", "program": "our DFT code", "energy_above_hull_meV_per_atom": 24, "magnetic_order": "none"}, "run_times": {"this_property": ["Our DFT code, r²SCAN+rVV10 single point with Bader charges (12 atoms, 288 k-points): 21 s on 16 vCPUs (AMD EPYC)."]}}